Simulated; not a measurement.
{"formula": "FeBO3", "space_group": "R-3c", "property": "the band gap in LAK, TASK, mTASK or HLE17, semilocal stand-ins for a hybrid", "method": {"name": "a meta-GGA made for gaps, starting from the crystal as relaxed in r²SCAN+U (U = 2.5 eV on Fe)", "program": "VASP 6.6.1", "settings": {"functional": "LAK"}, "run_in": "LAK", "in_general": "Each meta-GGA is self-consistent on the ground state's structure and magnetic order, without spin–orbit coupling. In our tests against measured gaps, mean errors for s–p semiconductors and wide-gap insulators were: TASK +0.1 and −0.5 eV, mTASK +0.4 and +0.5, LAK −0.2 and −2.4, HLE17 −0.3 and −1.7, and r²SCAN −0.6 and −2.5. All were low for oxides with empty d shells, and TASK averaged −0.7 in oxides and fluorides. VASP gives the levels, and our own scripts find the band edges. Any check in GPAW calls Libxc through a wrapper of our own for LAK and HLE17, and makes some of its PAW files afresh."}, "structure": {"cell": {"a": 4.633, "c": 14.535}, "sites": [["Fe", "6b", 0, 0, 0], ["B", "6a", 0, 0, 0.25], ["O", "18e", 0.2972, 0, 0.25]], "relaxed_in": "r²SCAN+U (U = 2.5 eV on Fe)", "starting_structure": "a measured one from the Crystallography Open Database"}, "values": {"band_gap_in_LAK_in_eV": 2.16, "excess_of_the_least_direct_gap_over_the_band_gap_in_LAK_in_eV": 0}, "notes_on_the_results": {"notes": ["Band gap in LAK, by VASP, on the structure and in the magnetic order that r²SCAN+U gave: 2.16 eV, direct, at the zone-boundary point k = (0.5, 0, 0.5). Here k is in the reciprocal axes of the conventional cell.", "Band gap in r²SCAN+U itself, by our DFT code in the ground state: 2.63 eV, direct, at the zone-boundary point k = (0.5, 0, 0.5).", "Moments within atomic spheres in LAK: Fe 4.02 μB (r²SCAN+U has 4.05)."]}, "run_times": {"this_calculation": ["VASP, LAK ground state and band-edge search, including its r²SCAN start (10 atoms, 100 k-points, spin-polarised): 3.8 min on 16 vCPUs (Intel Xeon)."]}}